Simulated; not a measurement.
{"formula": "Hf5Cu3", "space_group": "P4/mmm", "property": "orbital make-up of the electronic states", "method": {"name": "r²SCAN, with Löwdin's projections of the states", "program": "our DFT code", "known_error": "In our tests on 61 crystals, our DFT code and VASP agreed within 0.05 eV on a centre and 1 point on a share nine times in ten, but another choice of orbitals often changes a share by 10 to 60% of itself, and typically moves a centre by 0.1 eV, or by 0.3 for an early metal's d and 0.7 for a metal's p."}, "notes": ["Our DFT code projects the states on free atoms' orbitals, made orthogonal by Löwdin's method, and our own script averages over energy, so counts and shares are approximate.", "A shell's centre is the mean energy of the middle 80% of its filled states, over all its element's atoms, and its marks are the means around their 10% and 90% points. Its count includes its share of the bonds, so a formally empty shell has one too.", "Energies are from the Fermi level, and states are counted down to −12 eV, or −17 for Hf 5d. A shell may have gaps between its marks, so its centre is a mean and needn't be a level. Weight in a distant band can pull a mark far out, and the centre too.", "Densities of states are of both spins, and are converged to about 5%, except beside narrow peaks and in dips. Those at the Fermi level are averaged over about 0.1 eV, so beside a steep edge they take in its tail.", "The rest of the states lies in shells that aren't named, such as most elements' outer s, or in no orbital, as between the atoms. Most metals' empty p shells aren't projected on, so their neighbours' counts and shares take in part of that weight.", "These states are calculated without spin–orbit coupling, which would split Hf 5d."], "caution": "The crystal's structure or ground state is in some doubt; see the notes after the results.", "values": {"filled_shells": {"Hf 5d": {"electrons_per_atom": 3.2, "centre_eV": -1.84, "lower_mark_eV": -4.3, "upper_mark_eV": -0.3}, "Cu 3d": {"electrons_per_atom": 9.6, "centre_eV": -3.44, "lower_mark_eV": -4.1, "upper_mark_eV": -2.5}}, "states_at_the_fermi_level_per_eV_per_atom": 0.65, "mean_states_per_eV_per_atom_in_ranges_from_the_fermi_level": {"−1.5 to 0 eV": 0.9, "−0.3 to 0 eV": 0.98, "0 to 0.3 eV": 0.51, "0 to 1.5 eV": 0.61}, "shares_at_the_fermi_level_percent": {"Hf 5d": 69, "Cu 3d": 8, "the rest": 23}, "states_at_the_fermi_level_per_eV_per_atom_of_its_element": {"Hf 5d": 0.71, "Cu 3d": 0.13}}, "structure": {"cell": {"a": 3.162, "c": 14.477}, "sites": [["Hf", "1a", 0, 0, 0], ["Hf", "2g", 0, 0, 0.2355], ["Hf", "2h", 0.5, 0.5, 0.3799], ["Cu", "1b", 0, 0, 0.5], ["Cu", "2h", 0.5, 0.5, 0.1124]], "relaxed_in": "r²SCAN", "starting_structure": "a calculated one from the Alexandria database"}, "ground_state": {"method": "r²SCAN", "program": "our DFT code", "energy_above_hull_meV_per_atom": 33, "magnetic_order": "ferromagnetic", "kind_of_order_is_decided_in_this_method": false}, "notes_on_the_results": {"notes": ["Within 1.5 eV of the Fermi level the density of states, per eV and atom and averaged over about 0.1 eV, is highest (1.09) at −0.80 eV. It stays above half of that from −1.73 to +0.08 eV, which reaches beyond those 1.5 eV. Within 1.5 eV of the Fermi level it is lowest (0.44) at +1.20 eV.", "The remaining notes are on the crystal's structure and ground state.", "The magnetic order is undecided, since the lowest states are too close to rank with confidence. DFT often gives a metal weak moments that the real one lacks, so this one's may not be real."]}, "run_times": {"this_property": ["Our DFT code, r²SCAN single point with density of states, 2 runs (8 atoms, 2,205-point k-mesh for the density of states, spin-polarised): 42 s (363 k-points) and 95 s (1,156 k-points) on 16 vCPUs (Intel Xeon)."]}}